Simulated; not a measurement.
{"formula": "AlSb", "space_group": "F-43m", "property": "a dopant's or impurity's charge states, levels and formation energy", "of": {"defect": "As on Al's site"}, "series": ["Guests on Al's site in AlSb (F-43m)", "As on Al's site in different crystals"], "results": {"r²SCAN+rVV10": {"method": {"name": "r²SCAN+rVV10 supercell at one k-point, searched from several starting structures in PBEsol, corrected for its size, and set against HSE06's band edges, with the energies of the states that are stable or nearly so from a larger supercell of 128 atoms at four k-points", "program": "VASP 6.6.1 for the supercells and the alignment of the band edges, and our DFT code for the host's permittivities, gap in HSE06 and competing phases, with our own scripts for the search, the relaxations and the size correction", "known_error": "As it's run here, against 16 measured levels of s and p elements on a site (12 in Si or Ge), this method was 0.09 eV off on average, or 7% of the gap (34% at worst), where guessing mid-gap is 31% off. That passed our mark. It gave no value for 2 more. The tests of the method as it's run here weren't blind: the calculation, and our rules for which values count, were refined after results on those cases had been seen, though nothing was fitted to them. Formation energies were checked only for 8 interstitial 3d metals in Si, and were 0.43 eV (16%) from measured ones on average, and mostly too low.", "formation_energies": "They are VASP's, all raised by 0.05 eV, which is our DFT code's difference from it on single points at a charge of 0, each with its own elements. That is because VASP's PAW files here are lighter."}, "values": {"host_band_gap_in_HSE06_eV": 1.76, "stable_charges": [2, 1, 0], "transition_levels": [{"charges": "+2/+1", "above_valence_band_eV": 0.22, "below_conduction_band_eV": 1.54}, {"charges": "+1/0", "above_valence_band_eV": 0.69, "below_conduction_band_eV": 1.07}], "formation_energy_with_fermi_level_at_valence_band_top_eV": {"+2": 1.12, "+1": 1.33, "0": 2.02, "-1": 3.87, "-2": 5.65}, "formation_energy_with_fermi_level_in_mid_gap_eV": 2.02, "growth_for_these_energies": {"favours_the_defect": "most", "chemical_potentials_from_elements_at_0_K_eV": {"As": -0.74, "Al": -0.48}, "in_equilibrium_with": ["elemental Sb", "solid AlAs from the Materials Project"]}, "unpaired_electrons": {"+2": 0, "+1": 1, "0": 0}}, "bader_charges": {"method": "Bader's partition of r²SCAN+rVV10's density in our DFT code, on VASP's structures and spins, in units of e. They are usually much smaller than formal charges.", "by_the_cell's_charge": {"+2": {"guest": -0.31, "atom_that_it_replaces": 1.84, "nearest_neighbours": [{"element": "Sb", "count": 4, "mean_charge": -1.05, "in_the_perfect_crystal": -1.84}]}, "+1": {"guest": -0.23, "atom_that_it_replaces": 1.84, "nearest_neighbours": [{"element": "Sb", "count": 4, "mean_charge": -1.2, "in_the_perfect_crystal": -1.84}]}, "0": {"guest": -0.15, "atom_that_it_replaces": 1.84, "nearest_neighbours": [{"element": "Sb", "count": 4, "mean_charge": -1.35, "in_the_perfect_crystal": -1.84}]}}}, "second_code": {"method": "Our DFT code repeated the stable states in r²SCAN+rVV10 as single points on VASP's structures and spins, with its own PAW files and its own energies of the elements. It then searched each for a lower electronic state, with the spin free and the atoms held. The structures, the band edges, any change in a larger supercell and any hydrogen-like estimate are taken from the first calculation, so those aren't checked.", "levels_above_valence_band": {"(+2/+1)": {"VASP_eV": 0.22, "dft_eV": 0.23, "difference_as_percent_of_the_gap": 0.5}, "(+1/0)": {"VASP_eV": 0.69, "dft_eV": 0.7, "difference_as_percent_of_the_gap": 0.8}}, "formation_energy_from_the_elements_in_mid_gap": {"VASP_eV": 1.71, "dft_eV": 1.76, "difference_as_percent": 3.0}, "search_by_charge": {"+2": "It found no state more than 0.05 eV lower.", "+1": "It found no state more than 0.05 eV lower.", "0": "It found no state more than 0.05 eV lower."}}, "g0w0": {"method": "Our DFT code ran G₀W₀ from r²SCAN, without spin–orbit coupling, on the host's own cell, with a k-mesh of 4×4×4, and on the defect's closed shells, with the supercell's 54 sites and one k-point. A closed shell's quasiparticle gives the level with the atoms held, and our own code corrects that for the cell's size, taking its charge as a point. VASP's energy of the relaxation that follows is added where an electron leaves, and subtracted where one arrives. A level that takes several electrons at once is the mean of its steps. These levels weren't converged in the cell's size or checked against measurements, and a d or f level can depend strongly on the functional from which G₀W₀ starts.", "host's_gap_eV": 1.95, "levels": {"(+2/+1)": {"r²SCAN+rVV10's_level_as_percent_of_HSE06's_gap": 12, "G₀W₀'s_level_above_its_valence_band_eV": 0.29, "as_percent_of_its_gap": 15, "steps": [{"from_charge": 2, "to_charge": 1, "G₀W₀'s_level_with_the_atoms_held_eV": 0.33, "r²SCAN+rVV10's_relaxation_energy_eV": 0.11, "change_in_a_larger_supercell_eV": 0.07}]}, "(+1/0)": {"r²SCAN+rVV10's_level_as_percent_of_HSE06's_gap": 39, "G₀W₀'s_level_above_its_valence_band_eV": 0.76, "as_percent_of_its_gap": 39, "steps": [{"from_charge": 0, "to_charge": 1, "G₀W₀'s_level_with_the_atoms_held_eV": 0.58, "r²SCAN+rVV10's_relaxation_energy_eV": 0.11, "change_in_a_larger_supercell_eV": 0.07}]}}}}, "HSE06": {"method": {"name": "HSE06 supercell at one k-point, with the atoms relaxed from where r²SCAN+rVV10 left them after a search in PBEsol, and corrected for its size, with r²SCAN+rVV10's changes of energy in a larger supercell of 128 atoms at four k-points", "program": "Our DFT code, after the semilocal runs in VASP 6.6.1, with our own scripts for the search, the relaxations and the size correction", "known_error": "As it's run here, against 18 measured levels of s and p elements on a site (13 in Si or Ge), this method was 0.08 eV off on average, or 9% of the gap (36% at worst), and mostly too high, where guessing mid-gap is 32% off. That passed our mark. The tests of the method as it's run here weren't blind: the calculation, and our rules for which values count, were refined after results on those cases had been seen, though nothing was fitted to them."}, "values": {"host_band_gap_eV": 1.76, "stable_charges": [2, 1, 0], "transition_levels": [{"charges": "+2/+1", "above_valence_band_eV": 0.21, "below_conduction_band_eV": 1.54}, {"charges": "+1/0", "above_valence_band_eV": 0.65, "below_conduction_band_eV": 1.11}]}}, "DD-RSH-CAM": {"method": {"name": "DD-RSH-CAM supercell at one k-point, with the atoms relaxed from where r²SCAN+rVV10 left them after a search in PBEsol, and corrected for its size, with r²SCAN+rVV10's changes of energy in a larger supercell of 128 atoms at four k-points", "program": "Our DFT code, after the semilocal runs in VASP 6.6.1, with our own scripts for the search, the relaxations and the size correction", "known_error": "As it's run here, against 16 measured levels of s and p elements on a site (13 in Si or Ge), this method was 0.10 eV off on average, or 10% of the gap (42% at worst), and mostly too high, where guessing mid-gap is 31% off. That passed our mark. It gave no value for 2 more. The tests of the method as it's run here weren't blind: the calculation, and our rules for which values count, were refined after results on those cases had been seen, though nothing was fitted to them."}, "values": {"host_band_gap_eV": 1.79, "stable_charges": [2, 1, 0, -2], "further_charges_may_be_stable": true, "transition_levels": [{"charges": "+2/+1", "above_valence_band_eV": 0.25, "below_conduction_band_eV": 1.54}, {"charges": "+1/0", "above_valence_band_eV": 0.69, "below_conduction_band_eV": 1.11}, {"charges": "0/-2", "above_valence_band_eV": 1.78, "below_conduction_band_eV": 0.01}]}}}, "formation_energy_from_the_elements_in_mid_gap": {"about": "The guest comes from its element at 0 K, and any atom that it replaces returns to its own, so no compound limits their chemical potentials. The Fermi level is in the middle of HSE06's gap, and each method has its own lowest charge there. The elements have r²SCAN's structures and magnetic orders in each method, but for weak moments and moves worth under 0.05 eV, and any change that r²SCAN found in a larger supercell is added in each. Unless it's noted otherwise, the r²SCAN and rev-vdW-DF2 values are VASP's, shifted by our DFT code's difference from it on single points in r²SCAN. The HSE06 value comes from the same code and supercells as its levels, with no dispersion forces. The rev-vdW-DF2 value comes from single points in VASP on r²SCAN's structures and spins, at each charge within 0.5 eV of the lowest in r²SCAN. HSE06's and rev-vdW-DF2's formation energies haven't been checked against measurements.", "r²SCAN+rVV10": {"program": "VASP, shifted towards our DFT code", "charge": 0, "energy_eV": 1.76}, "HSE06": {"program": "our DFT code", "charge": 0, "energy_eV": 1.89, "by_charge_with_fermi_level_at_valence_band_top_eV": {"+2": 1.02, "+1": 1.24, "0": 1.89}}, "rev-vdW-DF2": {"program": "VASP, shifted towards our DFT code", "charge": 0, "energy_eV": 1.53}, "agreement": {"on_the_sign": "they agree", "spread_eV": 0.36, "spread_as_percent_of_the_mean_size": 21}}, "explaining_quantities": {"about": "These are for the first supercell, and the charges that came out stable, except those whose energy is only an estimate. Each functional relaxes from the last one's structure, and stops once it's predicted to gain under 8 meV more (16 in r²SCAN, after its first step), so distances may be a few hundredths of an Å off its own minimum, or still the last one's. One k-point can split bonds that should be equal, by as much as 6% for a soft centre in a narrow gap, and so a splitting of that size doesn't show a real distortion. A guest's move off its site may be false too. Orbitals are Kohn–Sham ones at the supercell's one k-point, which misses the band edges, and count from that functional's own valence-band top with no correction for the cell's charge, so they aren't transition levels. The nearest atoms needn't all be bonded.", "host_band_edges_on_r²SCAN+rVV10's_structure_with_the_mean_potentials_aligned": {"r²SCAN+rVV10": {"valence_band_top_eV": 0.0, "conduction_band_bottom_eV": 1.42}, "HSE06": {"valence_band_top_eV": -0.26, "conduction_band_bottom_eV": 1.49}}, "host_static_permittivity_in_r²SCAN_principal_values": [11.5, 11.5, 11.5], "r²SCAN+rVV10": {"moments_and_shares": "within VASP's atomic spheres", "nearest_atoms_of_the_replaced_atom_Å": {"Sb": [2.67, 2.67, 2.67, 2.67]}, "by_charge": {"+2": {"no_atom_moved_in_this_functional": true, "nearest_atoms_Å": {"Sb": [2.72, 2.72, 2.73, 2.73]}, "guest_off_its_site_Å": 0.04, "largest_move_of_a_host_atom_Å": 0.09, "the_cell's_moment_μB": 0, "highest_filled_orbital": {"eV": -0.18, "percent_on_the_guest": 1}, "lowest_empty_orbital": {"eV": 0.28, "percent_on_the_guest": 21}}, "+1": {"no_atom_moved_in_this_functional": true, "nearest_atoms_Å": {"Sb": [2.73, 2.74, 2.76, 2.76]}, "guest_off_its_site_Å": 0.01, "largest_move_of_a_host_atom_Å": 0.1, "the_cell's_moment_μB": 1, "moment_on_the_guest_μB": 0.07, "highest_filled_orbital": {"eV": 0.2, "percent_on_the_guest": 21}, "lowest_empty_orbital": {"eV": 0.53, "percent_on_the_guest": 21}}, "0": {"no_atom_moved_in_this_functional": true, "nearest_atoms_Å": {"Sb": [2.73, 2.74, 2.79, 2.79]}, "largest_move_of_a_host_atom_Å": 0.2, "the_cell's_moment_μB": 0, "highest_filled_orbital": {"eV": 0.43, "percent_on_the_guest": 21}, "lowest_empty_orbital": {"eV": 1.65, "percent_on_the_guest": 26}}}}, "HSE06": {"moments_and_shares": "Hirshfeld's and Voronoi's, in our DFT code", "nearest_atoms_of_the_replaced_atom_Å": {"Sb": [2.67, 2.67, 2.67, 2.67]}, "by_charge": {"+2": {"nearest_atoms_Å": {"Sb": [2.71, 2.71, 2.72, 2.72]}, "guest_off_its_site_Å": 0.05, "largest_move_of_a_host_atom_Å": 0.09, "the_cell's_moment_μB": 0, "highest_filled_orbital": {"eV": -0.24, "percent_on_the_guest": 1}, "lowest_empty_orbital": {"eV": 0.7, "percent_on_the_guest": 13}}, "+1": {"no_atom_moved_in_this_functional": true, "nearest_atoms_Å": {"Sb": [2.73, 2.74, 2.76, 2.76]}, "guest_off_its_site_Å": 0.01, "largest_move_of_a_host_atom_Å": 0.1, "the_cell's_moment_μB": 1, "moment_on_the_guest_μB": 0.09, "highest_filled_orbital": {"eV": 0.32, "percent_on_the_guest": 13}, "lowest_empty_orbital": {"eV": 0.89, "percent_on_the_guest": 12}}, "0": {"no_atom_moved_in_this_functional": true, "nearest_atoms_Å": {"Sb": [2.73, 2.74, 2.79, 2.79]}, "largest_move_of_a_host_atom_Å": 0.2, "the_cell's_moment_μB": 0, "highest_filled_orbital": {"eV": 0.52, "percent_on_the_guest": 12}, "lowest_empty_orbital": {"eV": 2.02, "percent_on_the_guest": 14}}}}, "DD-RSH-CAM": {"moments_and_shares": "Hirshfeld's and Voronoi's, in our DFT code", "nearest_atoms_of_the_replaced_atom_Å": {"Sb": [2.67, 2.67, 2.67, 2.67]}, "by_charge": {"+2": {"no_atom_moved_in_this_functional": true, "nearest_atoms_Å": {"Sb": [2.72, 2.72, 2.73, 2.73]}, "guest_off_its_site_Å": 0.04, "largest_move_of_a_host_atom_Å": 0.09, "the_cell's_moment_μB": 0, "highest_filled_orbital": {"eV": -0.23, "percent_on_the_guest": 1}, "lowest_empty_orbital": {"eV": 0.76, "percent_on_the_guest": 12}}, "+1": {"no_atom_moved_in_this_functional": true, "nearest_atoms_Å": {"Sb": [2.73, 2.74, 2.76, 2.76]}, "guest_off_its_site_Å": 0.01, "largest_move_of_a_host_atom_Å": 0.1, "the_cell's_moment_μB": 1, "moment_on_the_guest_μB": 0.1, "highest_filled_orbital": {"eV": 0.31, "percent_on_the_guest": 12}, "lowest_empty_orbital": {"eV": 0.98, "percent_on_the_guest": 12}}, "0": {"no_atom_moved_in_this_functional": true, "nearest_atoms_Å": {"Sb": [2.73, 2.74, 2.79, 2.79]}, "largest_move_of_a_host_atom_Å": 0.2, "the_cell's_moment_μB": 0, "highest_filled_orbital": {"eV": 0.51, "percent_on_the_guest": 12}, "lowest_empty_orbital": {"eV": 2.06, "percent_on_the_guest": 12}}, "-2": {"nearest_atoms_Å": {"Sb": [2.68, 2.73, 2.74, 3.33]}, "guest_off_its_site_Å": 1.17, "largest_move_of_a_host_atom_Å": 0.5, "the_cell's_moment_μB": 0, "highest_filled_orbital": {"eV": 1.13, "percent_on_the_guest": 28}, "lowest_empty_orbital": {"eV": 2.13, "percent_on_the_guest": 4}}}}}, "structure": {"host": {"relaxed_in": "r²SCAN+rVV10", "relaxed_by": "our DFT code", "cell": {"a": 6.158}, "sites": [["Al", "4a", 0, 0, 0], ["Sb", "4c", 0.25, 0.25, 0.25]], "starting_structure": "a measured one from the Crystallography Open Database"}, "defect_in_r²SCAN+rVV10": {"supercell_vectors_Å": [[9.237, 0.0, -9.237], [0.0, 9.237, -9.237], [9.237, 9.237, 0.0]], "the_16_nearest_atoms_from_the_guest_by_charge_Å": {"+2": [["Sb", 1.55, -1.6, -1.56], ["Sb", -1.56, -1.6, 1.55], ["Sb", 1.58, 1.55, 1.59], ["Sb", -1.59, 1.54, -1.6], ["Al", 3.1, 3.07, -0.05], ["Al", -3.11, 3.07, 0.04], ["Al", -0.06, 3.07, 3.11], ["Al", 0.05, 3.07, -3.11], ["Al", -3.1, 0.01, 3.09], ["Al", 3.09, 0.01, -3.1], ["Al", 3.1, -0.1, 3.11], ["Al", 3.09, -3.13, 0.06], ["Al", -3.11, -0.11, -3.11], ["Al", 0.06, -3.13, 3.09], ["Al", -3.1, -3.13, -0.07], ["Al", -0.07, -3.14, -3.1]], "+1": [["Sb", 1.57, 1.59, 1.57], ["Sb", -1.57, 1.6, -1.57], ["Sb", -1.6, -1.56, 1.62], ["Sb", 1.61, -1.56, -1.6], ["Al", -3.08, -0.03, -3.09], ["Al", -3.09, -3.08, -0.02], ["Al", -0.02, -3.08, -3.09], ["Al", 3.09, -0.04, 3.09], ["Al", 3.1, -3.09, 0.03], ["Al", 0.03, -3.09, 3.1], ["Al", 0.04, 3.11, -3.09], ["Al", -3.09, 3.11, 0.04], ["Al", 3.1, 3.1, -0.04], ["Al", -0.04, 3.1, 3.1], ["Al", 3.11, 0.04, -3.1], ["Al", -3.1, 0.04, 3.11]], "0": [["Sb", 1.54, 1.65, 1.53], ["Sb", -1.51, 1.71, -1.51], ["Sb", -1.65, -1.46, 1.71], ["Sb", 1.72, -1.46, -1.64], ["Al", 0.06, -2.97, -3.07], ["Al", -3.07, -2.98, 0.06], ["Al", -3.04, 0.1, -3.04], ["Al", 0.0, -2.98, 3.13], ["Al", 3.13, -2.98, 0.0], ["Al", 3.08, 0.08, 3.08], ["Al", 0.05, 3.19, -3.05], ["Al", -3.06, 3.19, 0.06], ["Al", -0.01, 3.17, 3.08], ["Al", 3.09, 3.17, -0.02], ["Al", 3.17, 0.13, -3.11], ["Al", -3.11, 0.14, 3.16]]}}}, "notes": {"on all the methods": ["Charges from +2 to −2 were calculated, in a supercell of 54 atoms whose images lie 13.1 Å apart. There, at one mean-value k-point, away from Γ, VASP relaxed 51 defect structures with PBEsol, and then, with r²SCAN+rVV10, the best at each charge that the defect held. A relaxation stops, often at its first step in the second functional, once it is predicted to gain under 4 meV more in the first or 8 meV in the second (16 after its first step), and that gain is counted. One that runs out of steps may have up to 50 meV left. The size correction (after Kumagai and Oba) uses a static permittivity of 11.5. Of the structures in PBEsol, 28 began from random distortions, at charges of +2, +1, 0, −1 and −2. Where PBEsol left other forms near the best there, the lowest few were relaxed in r²SCAN+rVV10 too. Last, six in PBEsol began from the best structure of a nearby charge. That stage found no clearly lower state that is counted. Since the first supercell's size can decide between close structures, one more of them, at a charge of −1, was relaxed in r²SCAN+rVV10 in a larger one too. No clearly lower state came of that.", "Only the nearest neighbours are listed, so longer bonds may be left out.", "Every value leaves out spin–orbit coupling, which in r²SCAN+rVV10 narrows the host's gap by 0.21 eV (14%).", "The host was relaxed with its symmetry kept. On a coarser k-mesh that both codes took, VASP's gap with the supercell's PAW files differs from our DFT code's in HSE06 by +0.052 eV (+3.0%), and in DD-RSH-CAM by +0.204 eV (+11.4%). The conduction-band bottom is set by our DFT code's gap, so depths below it from VASP's cells would change by as much against VASP's own.", "DD-RSH-CAM's share of exact exchange comes from the electronic permittivity in r²SCAN, and wasn't made self-consistent. Fitted to the screening in the random-phase approximation on r²SCAN's bands, its inverse range is 1.14 Å⁻¹.", "The search can still miss a lower structure. In 91 settled defects of a random sample, twelve further random starting structures at each charge that they held lowered the least energy at some Fermi level by over 0.1 eV in 11, in r²SCAN's first supercell. The median of those falls was 0.4 eV (17% of the gap), and the largest 1.9 eV. Counting unstable charges too, 27 of 424 states fell by over 0.1 eV. This record's values include no such further random structures.", "To scale any error here, 0.1 eV is 5.7% of this crystal's gap in HSE06. The tests and other runs of ours that the methods' notes cite mostly used earlier builds of the programs."], "on r²SCAN+rVV10": ["Aligned by the mean electrostatic potential, HSE06's valence-band top lies 0.26 eV below r²SCAN+rVV10's, and its conduction-band bottom 0.07 eV above r²SCAN+rVV10's, whose gap is 1.42 eV with the supercell's settings. Unless it is said below, a deep level stays put while those edges move, so its depth changes by that edge's shift.", "With r²SCAN+rVV10, VASP also relaxed the states that are stable or nearly so in a larger supercell, of 128 atoms whose images lie 17.4 Å apart, and corrected them likewise. That changed their energies by −0.03 eV at +2, +0.03 eV at +1, +0.11 eV at 0, +0.20 eV at −1 and +0.12 eV at −2. In that cell they and the perfect crystal were last relaxed with four k-points in place of one, which by itself changed their energies by up to 0.08 eV. The results include those changes, while the structures and the relaxation that follows a capture are the first cell's. Any other charge takes the change of the nearest one that was repeated. Counting from the valence-band top, the first cell alone gave (+2/+1) at 0.15 eV; (+1/0) at 0.62 eV; (0/−1) at 1.75 eV. A still larger cell might move the formation energy by up to as much again, either way.", "No negative state was found to be stable in the gap (though the crossing (0/−1) lies only 0.09 eV inside the conduction band).", "At a charge of +2, it has 4 Sb at 2.72 Å, where Al had 4 Sb at 2.67 Å. At a charge of +1, with one unpaired electron and 81% of the atoms' spin on four Sb and one As, it has 4 Sb at 2.73 to 2.76 Å, where Al had 4 Sb at 2.67 Å. At a charge of 0, it has 4 Sb at 2.73 to 2.79 Å, where Al had 4 Sb at 2.67 Å.", "At a charge of −2 it or the atoms near it can rearrange, but the best such structure that was found misses being stable by 0.12 eV where it comes nearest: it has 3 Sb at 2.70 to 2.75 Å, where Al had 4 Sb at 2.67 Å (of which 1 Sb is now 3.32 Å away), and lies 1.2 Å off the site.", "The atoms then move, by 2.8 amu^½ Å in mass-weighted distance, and give 0.12 eV to phonons, so the emission peaks at 0.94 eV. By the forces that set off that motion, the phonons' mean energy is 30 meV, and so the Huang–Rhys factor is 4.1. That makes the band 0.14 eV wide at half its height in the cold, and 0.20 eV at 300 K. The two states' parabolas cross 1.8 eV up, which is the classical barrier to capture without light. Any error in HSE06's gap passes into these energies. Stiff modes rule the phonons' mean energy, so the Huang–Rhys factor is a lower bound. In our tests of an earlier version of this method in GaN, emission peaks were 0.15 to 0.9 eV too low, or 4 to 26% of its gap.", "That near the valence-band top, and at so high a charge, (+2/+1) may not lie in the gap at all, given the error of the correction for the cell's size.", "The level (+2/+1) lies inside r²SCAN's own valence band, and would leave the gap if it moved with that edge to HSE06's.", "The chemical potentials rest on energies at 0 K in r²SCAN+rVV10, by our DFT code, of the elements, the host and any competing phases, each relaxed within its symmetry and searched for lower magnetic states in small cells. Those phases were picked from lists of known and predicted crystals by earlier calculations and learned potentials' estimates, so one may have been missed. Unmeasured cells that seem to be only the host with a little of the guest weren't counted."], "on HSE06": ["Our DFT code then relaxed the perfect cell and five of the defect's structures in HSE06, on the same lattice but without dispersion forces. The perfect cell's atoms hardly moved. The valence-band top is the perfect cell's highest level, moved by HSE06's step from its k-point to the true top, and the gap of 1.8 eV is HSE06's by our DFT code.", "At each structure's end our DFT code searched for a lower electronic state, with the net spin free. The atoms were held in that search, so it can miss a state that is lower only once they have moved. For the states that count it found none more than 0.03 eV lower.", "With r²SCAN+rVV10, VASP also relaxed the states that are stable or nearly so in a larger supercell, of 128 atoms whose images lie 17.4 Å apart, and corrected them likewise. That changed their energies by −0.03 eV at +2, +0.03 eV at +1, +0.11 eV at 0, +0.20 eV at −1 and +0.12 eV at −2. In that cell they and the perfect crystal were last relaxed with four k-points in place of one, which by itself changed their energies by up to 0.08 eV. HSE06 wasn't run in that cell, and its energies at those charges are given the same changes. Any other charge takes the change of the nearest one that was repeated.", "No negative state was found to be stable in the gap (though the crossing (0/−2) lies only 0.01 eV inside the conduction band).", "Counting from the valence-band top, the study from r²SCAN+rVV10's energies, in the same gap, has (+2/+1) at 0.22 eV; (+1/0) at 0.69 eV.", "At a charge of +2, it has 4 Sb at 2.71 Å, where Al had 4 Sb at 2.67 Å. At a charge of +1, with one unpaired electron and 66% of the atoms' spin on four Sb and one As, it has 4 Sb at 2.73 to 2.76 Å, where Al had 4 Sb at 2.67 Å. At a charge of 0, it has 4 Sb at 2.73 to 2.79 Å, where Al had 4 Sb at 2.67 Å.", "At a charge of −2 it can rearrange, but the best such structure that was found misses being stable by 0.03 eV where it comes nearest: it has 3 Sb at 2.69 to 2.74 Å, where Al had 4 Sb at 2.67 Å (of which 1 Sb is now 3.35 Å away), and lies 1.2 Å off the site.", "The defect's own relaxation in HSE06 gained 0.00 eV at +2, 0.00 eV at +1, 0.00 eV at 0, 0.01 eV at −1 and 0.01 eV at −2.", "The atoms then move, by 2.8 amu^½ Å in mass-weighted distance, and give 0.13 eV to phonons, so the emission peaks at 0.98 eV. By the forces that set off that motion, the phonons' mean energy is 29 meV, and so the Huang–Rhys factor is 4.3. That makes the band 0.14 eV wide at half its height in the cold, and 0.20 eV at 300 K. The two states' parabolas cross 1.9 eV up, which is the classical barrier to capture without light. Any error in HSE06's gap passes into these energies. Stiff modes rule the phonons' mean energy, so the Huang–Rhys factor is a lower bound. This hybrid's light, as it's calculated here, wasn't checked against measurement.", "That near the valence-band top, and at so high a charge, (+2/+1) may not lie in the gap at all, given the error of the correction for the cell's size."], "on DD-RSH-CAM": ["Our DFT code then relaxed the perfect cell and five of the defect's structures in DD-RSH-CAM, on the same lattice but without dispersion forces. The perfect cell's atoms hardly moved. The valence-band top is the perfect cell's highest level, moved by DD-RSH-CAM's step from its k-point to the true top, and the gap of 1.8 eV is DD-RSH-CAM's by our DFT code. DD-RSH-CAM's share of exact exchange falls from 100% at short range to 10% at long range, which is the inverse of the crystal's electronic permittivity, and is half way between at 0.4 Å.", "At each structure's end our DFT code searched for a lower electronic state, with the net spin free. The atoms were held in that search, so it can miss a state that is lower only once they have moved. For the states that count it found none more than 0.03 eV lower.", "With r²SCAN+rVV10, VASP also relaxed the states that are stable or nearly so in a larger supercell, of 128 atoms whose images lie 17.4 Å apart, and corrected them likewise. That changed their energies by −0.03 eV at +2, +0.03 eV at +1, +0.11 eV at 0, +0.20 eV at −1 and +0.12 eV at −2. In that cell they and the perfect crystal were last relaxed with four k-points in place of one, which by itself changed their energies by up to 0.08 eV. DD-RSH-CAM wasn't run in that cell, and its energies at those charges are given the same changes. Any other charge takes the change of the nearest one that was repeated.", "It takes more than one electron at once, but there the charge −1 lies 0.06 eV higher, so near that a negative U isn't shown.", "Counting from the valence-band top, the study from r²SCAN+rVV10's energies, in HSE06's gap of 1.8 eV, has (+2/+1) at 0.22 eV; (+1/0) at 0.69 eV.", "At a charge of +2, it has 4 Sb at 2.72 Å, where Al had 4 Sb at 2.67 Å. At a charge of +1, with one unpaired electron and 66% of the atoms' spin on four Sb and one As, it has 4 Sb at 2.73 to 2.76 Å, where Al had 4 Sb at 2.67 Å. At a charge of 0, it has 4 Sb at 2.73 to 2.79 Å, where Al had 4 Sb at 2.67 Å. At a charge of −2, it has 3 Sb at 2.68 to 2.74 Å, where Al had 4 Sb at 2.67 Å (of which 1 Sb is now 3.33 Å away), and lies 1.2 Å off the site.", "The defect's own relaxation in DD-RSH-CAM gained 0.00 eV at +2, 0.00 eV at +1, 0.00 eV at 0, 0.00 eV at −1 and 0.01 eV at −2.", "The atoms then move, by 2.8 amu^½ Å in mass-weighted distance, and give 0.13 eV to phonons, so the emission peaks at 0.98 eV. By the forces that set off that motion, the phonons' mean energy is 29 meV, and so the Huang–Rhys factor is 4.3. That makes the band 0.14 eV wide at half its height in the cold, and 0.20 eV at 300 K. The two states' parabolas cross 1.9 eV up, which is the classical barrier to capture without light. Any error in DD-RSH-CAM's gap passes into these energies. Stiff modes rule the phonons' mean energy, so the Huang–Rhys factor is a lower bound. This hybrid's light, as it's calculated here, wasn't checked against measurement.", "That near the valence-band top, and at so high a charge, (+2/+1) may not lie in the gap at all, given the error of the correction for the cell's size. That near the conduction-band bottom, and at so high a charge, (0/−2) may not lie in the gap at all, given the error of the correction for the cell's size."]}, "run_times": ["HSE06 single point, with a search for lower states, in our DFT code (54 atoms): 125 s on 8 vCPUs (AMD EPYC).", "HSE06 relaxation, with a search for lower states, in our DFT code (54 atoms): 87 s on 8 vCPUs (AMD EPYC).", "HSE06 band edges of the host in our DFT code (2 atoms): 5 s on 16 vCPUs (AMD EPYC).", "HSE06 relaxation, with a search for lower states, in our DFT code, 5 runs (54 atoms): 10 to 15 s each on one H200.", "DD-RSH-CAM single point, with a search for lower states, in our DFT code (54 atoms): 146 s on 8 vCPUs (AMD EPYC).", "DD-RSH-CAM relaxation, with a search for lower states, in our DFT code (54 atoms): 109 s on 8 vCPUs (AMD EPYC).", "DD-RSH-CAM band edges of the host in our DFT code (2 atoms): 6 s on 16 vCPUs (AMD EPYC).", "DD-RSH-CAM relaxation, with a search for lower states, in our DFT code, 5 runs (54 atoms): 16 to 24 s each on one H200.", "HSE06 single point, with a search for lower states, in our DFT code (54 atoms): 13 s on one H200.", "DD-RSH-CAM single point, with a search for lower states, in our DFT code (54 atoms): 13 s on one H200.", "HSE06 single point of a reference in our DFT code, 2 runs (1 to 2 atoms): 11 to 28 s each on 8 vCPUs (AMD EPYC).", "r²SCAN+rVV10 single point, with a search for lower states, in our DFT code, 4 runs (54 atoms): 95 to 181 s each on 8 vCPUs (Intel Xeon).", "r²SCAN+rVV10 single point of a reference in our DFT code, 2 runs (1 to 2 atoms): 4 to 8 s each on 8 vCPUs (AMD EPYC, Intel Xeon).", "G₀W₀ of the host in our DFT code (2 atoms): 7 s on 16 vCPUs (AMD EPYC).", "G₀W₀ of a doped supercell in our DFT code, 2 runs (54 atoms): 72 to 76 s each on 16 vCPUs (AMD EPYC)."]}